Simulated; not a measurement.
{"title": "A matched pair for the selective deposition of Ru: Ru(tmm)(CO)₃, with no inhibitor, on Ru(0001) and on chlorinated Si₃N₄", "precursor": "Ru(tmm)(CO)₃ [tricarbonyl(trimethylenemethane)ruthenium]", "co-reactant": "H₂ [hydrogen]", "series": ["Selective deposition: each precursor, with no inhibitor, on two surfaces. The first is bare Ru(0001), and the second is β-Si₃N₄(0001) with 6.0 Cl and 6.0 NH per nm²", "Selective deposition: Ru(tmm)(CO)₃ [tricarbonyl(trimethylenemethane)ruthenium], with no inhibitor, on two surfaces. The first is bare Ru(0001), and the second is each member in turn"], "method": "Plane-wave PAW DFT, on periodic slabs. Learned potentials quenched any glass and proposed the poses and paths, and r²SCAN+rVV10 refined the lowest, so it gives the structures, bond lengths and charges. The other functionals' energies are single points on those structures, with hybrids only where the slab has a gap. A lower pose or path may exist, and only a few sorts of first reaction were searched.", "known_errors": "Such calculations failed our test of whether they predict a measured selectivity. A kinetic rule, which we fixed beforehand, turned their energies into a call of growth on one surface, on the other, or with no selectivity. It was right for 22 of 50 published cases (44%), where always saying “no selectivity” is right for 25. Of the 25 selective cases it got 6 and had 3 backwards, and it called 9 of the other 25 selective. Where all the functionals agreed it was right for 19 of 38. On 24 further cases it got 11, as does that same guess. This tests the slabs, the energies and that rule together, and says nothing of any one energy's accuracy. The simpler comparisons of rates that are given here weren't tested themselves, and neither they nor the methods' agreement should be read as a forecast of whether or where a film grows. Each surface is one small, ideal patch, which is taken to stay as it is. A rate is that of the most reactive site that was found, however scarce, so a face with few such sites can seem as reactive as one with many. Steps, grain boundaries, dirt, later reactions, the precursor's decomposition in the gas and the growth of nuclei are left out, so a ratio of first steps' rates isn't a film's selectivity. This method's transition states missed our check against measurements: r²SCAN+rVV10 put 18 of 19, mostly of small molecules on silicon and metals, lower against the gas than experiments do, and was off by 0.38 eV on average (76% of their mean size, or 3.7 decades in a rate at 250 °C), and rev-vdW-DF2 by 0.30 eV (59%). A second check judged r²SCAN+rVV10's mean errors by pass marks that we fixed beforehand. Its measurements are mostly of small molecules, and its desorptions mostly of weakly bound ones, near 200 K. The 55 free-energy barriers to desorption from metals were 22% off, mostly too high, which passes, but is no better than guessing one value for all (rev-vdW-DF2 was 30% off, mostly too low, and misses). Without Au and Ag r²SCAN+rVV10's error is 32%, which would miss. The 31 on bare oxides and graphite were 18% off, which passes (rev-vdW-DF2 was 29% off, and misses). The 20 prefactors of desorption were 1.5 decades off, mostly too high, which only just passes, but is no better than guessing one value for all. The 16 free-energy barriers to a first reaction on metals were 26% off, mostly too low, which misses (rev-vdW-DF2 was 26% off, mostly too low, and misses). The 14 free-energy barriers to a layer's decomposition on metals were 51% off, mostly too high, which misses, and is no better than guessing one value for all (rev-vdW-DF2 was 50% off, and misses). The worst was four times too high, in a perfect layer that left its fragments no free site, and 3 more layers gave no value. The 10 chances that a precursor reacts at a collision were 4.2 decades off, too high in 8, which misses, and is no better than guessing one value for all (rev-vdW-DF2 was 4.0 decades off, too high in 8, and misses). About half of those references are our estimates from the dose that saturates a face, whereas the calculation is for its best site. The 12 chances that H₂ or CH₄ reacts at a collision with a metal were 1.6 decades off, too high in 12, which passes (rev-vdW-DF2 was 1.0 decades off, too high in 10, and passes). The 43 full layers' densities were 27% off, which misses. On metals the outcome was right for 42 of 43 molecules that react on heating, and 18 of 27 that leave whole, which misses. Another 5 of its slowest cases hadn't ended. No rate was checked for a precursor of Mo, Ru or Hf, on a native oxide, or for any precursor on a layer.", "definitions": "Energies are electronic ones, in eV, with no zero-point term. A binding energy, a top and a reaction energy count from the surface and the molecule apart, and are negative where they lie lower. A reaction's top is its highest saddle, or what stands in for one, and its products may lie higher still. Its barrier is that top above the whole molecule's bound state, as it's given. No barrier was searched between that state and the gas or a path's start, so the desorption barrier is taken as the binding's size. A reaction's values are those of the site where its path was followed, and its product may lie lower at another. A table of the fastest reaction's rates takes each method's own fastest at each temperature. A star marks what is bound to the surface, and ·H a molecule or ligand that has taken up a hydrogen.", "rates": {"about": "Rates are by transition-state theory, from each named method's energies on r²SCAN+rVV10's structures, with a value for each temperature. The spread is the range of the methods' logarithms. rev-vdW-DF2 and optB88-vdW are close kin, so their agreement shows little. Gases are ideal, with their translation, rigid rotation, symmetry number and spin. Calculated vibrations are r²SCAN+rVV10's harmonic ones, of the whole molecule and of the surface's light atoms that it engages. A small imaginary one counts as real, and any under 50 cm⁻¹ is raised to that. Estimated vibrations come from a rule of ours, which turns a gas's rigid motions into soft vibrations and is fitted to calculated ones, so their prefactors are only typical ones. On 919 calculated states, most of them outside that fit, it misses the free energy's thermal part by 12% on average (about 13-fold in a rate at 280 °C), and by far more with bulky ligands, so it's shifted to match a like calculated state where there is one. Every site is taken to cover 0.2 nm², to match the calculated one, to ignore its neighbours and to trap each molecule that strikes it while it's empty. Desorption follows from that by detailed balance. “At once” marks a constant over kT/h, about 10¹³ s⁻¹, where this theory fails and no spread is given. A reaction's rate is how fast an unreacted site is converted for good, if that were its only reaction. A product can fall back until its by-product leaves, or until a further step uses it up, which is assumed to take a second. Only the time that a site spends unreacted is counted, so a rate can exceed that step's. An H atom that splits off an arriving molecule on a metal is assumed not to return. The rate includes the wait for a molecule, so it can't exceed the collisions, and methods that all reach that limit may still differ on the barrier. Tunnelling, other conformers and a weakly bound molecule's free gliding are left out, so the spread isn't the whole error. These are single steps on an ideal face, and not rates of growth.", "celsius": [150, 250, 350], "pressures_Pa": {"precursor": 10, "co-reactant": 100}}, "surfaces": {"Ru(0001)": {"is": "bare Ru(0001)", "work_function_eV": {"r²SCAN+rVV10": 5.15}}, "chlorinated Si₃N₄": {"is": "β-Si₃N₄(0001) with 6.0 Cl and 6.0 NH per nm²", "note": "The crystal's own narrow channels run straight through the slab, to its held back. Its lowest empty level lies at its back.", "slab's_band_edges_from_the_vacuum_eV": {"r²SCAN+rVV10": {"highest_filled": -6.46, "lowest_empty": -1.82}, "HSE06-D3(BJ)": {"highest_filled": -7.08, "lowest_empty": -2.04}}}}, "precursor_on_the_clean_surfaces": {"Ru(0001)": {"cell": "1.01 nm², 64 atoms before the gas, 3×3 k-points and 540 eV", "doubts": ["Some of these results are doubtful; see the notes after them."], "whole_molecule": {"held_by": "10 bonds between its C and the face's Ru, 3 bonds between its Ru and the face's Ru and 1 bond between its O and the face's Ru", "shortest_distances_Å": {"its C to the face's Ru": 2.0, "its Ru to the face's Ru": 2.66, "its O to the face's Ru": 2.19}, "its_most_stretched_bond": "Ru–C, by 61%", "bader_charge_of_the_bound_molecule_e": -1.39, "binding_energy_eV": {"r²SCAN+rVV10": -4.17, "rev-vdW-DF2": -3.54, "optB88-vdW": -3.2, "spread": "0.97 eV (23%)"}, "vibrations": "calculated", "desorption": {"log10_prefactor_per_second_at_250_C": 18.9, "log10_rate_constant_per_second": {"r²SCAN+rVV10": [-32.3, -22.5, -15.8], "rev-vdW-DF2": [-24.7, -16.3, -10.7], "optB88-vdW": [-20.7, -13.1, -8.0], "spread": [11.6, 9.4, 7.8]}}}, "fastest_reaction_by_r²SCAN+rVV10_at_250_C": {"equation": "Ru(tmm)(CO)₃ → C₇H₅O₃Ru* + H*, by C–H scission", "doubts": ["Its top is the highest structure on the lowest way through all that DFT's search calculated, and may be no true saddle.", "Some of these results are doubtful; see the notes after them."], "sort": "scission of one of its C–H bonds", "lengths_at_its_top_Å": {"C–H, parting": 1.57}, "bader_charge_of_the_gas's_atoms_at_its_end_e": -1.74, "barrier_eV": {"r²SCAN+rVV10": 0.26, "rev-vdW-DF2": 0.26, "optB88-vdW": 0.31, "spread": "0.05 eV (19%)"}, "top_eV": {"r²SCAN+rVV10": -3.91, "rev-vdW-DF2": -3.27, "optB88-vdW": -2.89, "spread": "1.02 eV (26%)"}, "reaction_energy_eV": {"r²SCAN+rVV10": -4.55, "rev-vdW-DF2": -3.88, "optB88-vdW": -3.49, "spread": "1.06 eV (23%)"}, "vibrations": "calculated", "log10_prefactor_per_second_at_250_C": 13.1, "notes_on_the_results": {"doubts": ["An approximate top stands in for its transition state, so its rate is rough."]}}, "log10_rate_of_the_fastest_reaction_per_site_per_second": {"r²SCAN+rVV10": [4.2, 4.2, 4.1], "rev-vdW-DF2": [4.2, 4.2, 4.1], "optB88-vdW": [4.2, 4.2, 4.1], "spread": [0.0, 0.0, 0.0]}, "other_reactions": [{"equation": "Ru(tmm)(CO)₃ → Ru(tmm)(CO)₂* + CO*", "doubts": ["Some of these results are doubtful; see the notes after them."], "r²SCAN+rVV10": {"top_eV": -3.94, "reaction_energy_eV": -4.26}, "notes_on_the_results": {"doubts": ["At 250 °C its product mostly falls back.", "Its top has no imaginary vibration among the atoms that were moved, so it's very flat, or needs more of the face to move.", "Its reaction energy is that of a lower form of the product, to which no way was calculated."]}}], "notes_on_the_results": {"doubts": ["The bound molecule has a bond far longer than in the gas (Ru–C, by 61%), so it's only loosely called whole. Its binding, and the barriers that count from it, are those of a molecule that has already opened or partly come apart."]}}, "chlorinated Si₃N₄": {"cell": "1.50 nm², 141 atoms before the gas, 1×1 k-points and 540 eV", "whole_molecule": {"held_by": "no bond or hydrogen bond, going by distances", "shortest_distances_Å": {"its H to the face's Cl": 2.88}, "bader_charge_of_the_bound_molecule_e": -0.01, "binding_energy_eV": {"r²SCAN+rVV10": -0.37, "rev-vdW-DF2": -0.32, "optB88-vdW": -0.48, "HSE06-D3(BJ)": -0.43, "ωB97M-V": -0.41, "spread": "0.16 eV (43%)"}, "vibrations": "calculated", "desorption": {"log10_rate_constant_per_second": {"r²SCAN+rVV10": ["at once", "at once", "at once"], "rev-vdW-DF2": ["at once", "at once", "at once"], "optB88-vdW": [12.4, "at once", "at once"], "HSE06-D3(BJ)": ["at once", "at once", "at once"], "ωB97M-V": ["at once", "at once", "at once"]}}}, "fastest_reaction_by_r²SCAN+rVV10_at_250_C": {"equation": "Ru(tmm)(CO)₃ → Ru(tmm)(CO)₂* + CO", "sort": "loss of its CO to the gas", "lengths_at_its_top_Å": {"Ru–C, parting": 3.0, "Ru–Cl, forming": 3.15}, "barrier_eV": {"r²SCAN+rVV10": 1.87, "rev-vdW-DF2": 1.84, "optB88-vdW": 1.74, "HSE06-D3(BJ)": 1.83, "ωB97M-V": 1.66, "spread": "0.21 eV (11%)"}, "top_eV": {"r²SCAN+rVV10": 1.49, "rev-vdW-DF2": 1.52, "optB88-vdW": 1.26, "HSE06-D3(BJ)": 1.4, "ωB97M-V": 1.25, "spread": "0.27 eV (18%)"}, "reaction_energy_with_the_by_product_in_the_gas_eV": {"r²SCAN+rVV10": 1.34, "rev-vdW-DF2": 1.36, "optB88-vdW": 1.15, "HSE06-D3(BJ)": 1.2, "ωB97M-V": 1.02, "spread": "0.34 eV (25%)"}, "desorption_barrier_of_the_by_product_eV": {"r²SCAN+rVV10": 0.11, "rev-vdW-DF2": 0.07, "optB88-vdW": 0.14, "HSE06-D3(BJ)": 0.1, "ωB97M-V": 0.11, "spread": "0.07 eV (64%)"}, "vibrations": "calculated", "log10_prefactor_per_second_at_250_C": 13.7}, "log10_rate_of_the_fastest_reaction_per_site_per_second": {"r²SCAN+rVV10": [-17.7, -14.1, -11.7], "rev-vdW-DF2": [-18.0, -14.4, -12.0], "optB88-vdW": [-14.9, -11.9, -9.8], "HSE06-D3(BJ)": [-16.5, -13.2, -11.0], "ωB97M-V": [-14.7, -11.8, -9.7], "spread": [3.3, 2.6, 2.3]}}}, "co_reactant_on_the_clean_surface": {"Ru(0001)": {"cell": "1.01 nm², 64 atoms before the gas, 3×3 k-points and 510 eV", "doubts": ["Some of these results are doubtful; see the notes after them."], "whole_molecule": {"held_by": "2 bonds between its H and the face's Ru", "shortest_distances_Å": {"its H to the face's Ru": 1.7}, "its_most_stretched_bond": "H–H, by 28%", "bader_charge_of_the_bound_molecule_e": -0.07, "binding_energy_eV": {"r²SCAN+rVV10": -0.68, "rev-vdW-DF2": -0.51, "optB88-vdW": -0.43, "spread": "0.25 eV (37%)"}, "vibrations": "calculated", "desorption": {"log10_prefactor_per_second_at_250_C": 14.7, "log10_rate_constant_per_second": {"r²SCAN+rVV10": [7.1, 8.5, 9.5], "rev-vdW-DF2": [9.1, 10.2, 10.9], "optB88-vdW": [10.1, 11.0, 11.6], "spread": [3.0, 2.5, 2.1]}}}, "fastest_reaction_by_r²SCAN+rVV10_at_250_C": {"equation": "H₂ → H* + H*", "doubts": ["Some of these results are doubtful; see the notes after them."], "sort": "scission of its H–H bond", "lengths_at_its_top_Å": {"H–H, parting": 1.17}, "bader_charge_of_the_gas's_atoms_at_its_end_e": -0.56, "barrier_eV": {"r²SCAN+rVV10": 0.02, "rev-vdW-DF2": 0.03, "optB88-vdW": 0.04, "spread": "0.02 eV"}, "top_eV": {"r²SCAN+rVV10": -0.66, "rev-vdW-DF2": -0.48, "optB88-vdW": -0.38, "spread": "0.28 eV (42%)"}, "reaction_energy_eV": {"r²SCAN+rVV10": -1.38, "rev-vdW-DF2": -1.17, "optB88-vdW": -1.04, "spread": "0.34 eV (25%)"}, "vibrations": "calculated", "notes_on_the_results": {"doubts": ["By r²SCAN+rVV10 at 250 °C its H could return within a second, so its rate holds only if that H is carried off."]}}, "log10_rate_of_the_fastest_reaction_per_site_per_second": {"r²SCAN+rVV10": [6.3, 6.2, 6.2], "rev-vdW-DF2": [6.3, 6.2, 6.2], "optB88-vdW": [6.3, 6.2, 6.2], "spread": [0.0, 0.0, 0.0]}, "notes_on_the_results": {"doubts": ["The bound molecule has a bond far longer than in the gas (H–H, by 28%), so it's only loosely called whole."]}}}, "comparison": {"about": "These are calculated steps on ideal slabs, and no forecast of whether or where a film grows, even where the methods agree. A rule that we built on such steps called 22 of 50 published cases of selective deposition rightly (44%), where always saying “no selectivity” gets 25. What follows comes from the same states as the rates above. The precursor's uptake is how often an empty site gains it for at least a second. Where the bound molecule stays that long, every collision is assumed to count, less any that a calculated saddle before that state turns back. Otherwise it's the collisions times the chance of its likeliest reaction that leaves its central atom there. It has a range where a product can fall back or carry that atom off, or where the whole molecule, if it ignored its neighbours, would fill most sites but leaves within a second, as the further step that uses that state up takes a second or no time. Where r²SCAN+rVV10 has a by-product leave within that second, its calculated exit is the further step, and gives no range.", "log10_of_the_precursor's_uptake_on_Ru(0001)_over_that_on_chlorinated Si₃N₄": {"r²SCAN+rVV10": [21.9, 18.3, 15.9], "rev-vdW-DF2": [22.2, 18.6, 16.1], "optB88-vdW": [19.1, 16.1, 14.0], "spread": [3.1, 2.5, 2.1]}, "at_250_C": "By r²SCAN+rVV10, on Ru(0001) the precursor binds by 4.2 eV and stays, and is assumed to be taken up at every collision, which is an upper limit, as any barrier on its way in is left out. On Ru(0001) its bound state already has a bond far longer than in the gas, and so is partly reacted. On chlorinated Si₃N₄ the precursor is taken up by reacting (Ru(tmm)(CO)₃ → Ru(tmm)(CO)₂* + CO), at under 10^-10 s⁻¹. Its calculated uptake is at least tenfold faster on Ru(0001) by all 3 methods."}}